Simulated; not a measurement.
{"material": "MgEr on ZnO(000-1)", "family": "contacts to zinc oxide and gallium oxide", "design": {"semiconductor": "ZnO", "face": "(000-1)", "contact": "MgEr"}, "name": "MgEr on ZnO(000-1)", "semiconductor": "ZnO", "semiconductor_face": "(000-1)", "contact": "MgEr", "contact_structure": "relaxed from COD 1524576", "contact_space_group": "Pm-3m", "spin": "none, so any magnetic order is left out", "terminating_element": null, "segregated_element": null, "method": "Periodic cells of alternating semiconductor and contact, each with two interfaces and its own orientation of the contact, which takes the strain. The learned potential PET-MAD chose each cell's endings and arrangement. Our DFT code then relaxed all but the semiconductor's middle in r²SCAN (PAW, 480 eV). That build's own runs of the bulk crystals set its energies and levels against tables of the crystals' lattices, energies of formation and HSE06 band edges. A barrier joins r²SCAN's Fermi level to the bulk's HSE06 band edges through the electrostatic potential in that middle, with spin–orbit coupling in the valence edge. It is the named face's, and the interface energy is the mean of that face's and the opposite one's. The interface energy is against the bulk semiconductor and the strained contact, whose strain energy is the learned potential's, at the chemical potentials given, which are in the middle of any range that is left free, and against the pure element for any added atoms. That with no reservoir has each cell at the potentials that favour it least, of those that the two crystals allow. A relaxation has settled once its forces are under 0.12 eV/Å and the next step promises under 0.03 eV, or once they are under 0.35 eV/Å and two steps have gained under 0.03 eV.", "check_against_measurements": {"summary": "This method failed its comparison with measurements on such contacts. Against published electron barriers of 28 contacts on ZnO and β-Ga₂O₃, it was 0.57 eV off (root mean square), and 0.28 eV too low on average. The difference between two contacts was 0.75 eV off, which is worse than the 0.25 eV of predicting none, as it makes barriers vary with the metal far more than measured ones do. Compounds and interface energies are unchecked. That comparison came before the search was made to favour stoichiometric faces, and a rerun of most of its cases was still worse than predicting none. The calculated gaps of ZnO and β-Ga₂O₃ are only 2.50 and 4.19 eV, against a measured 3.35 (as quoted in Allen's thesis, University of Canterbury, 2008) and 4.88 (as quoted by Mock et al., Physical Review B 96, 245205, 2017), so hole barriers are probably too low. So these values are this method's, and aren't known to be a real contact's.", "properties": {}}, "notes": ["on this polar face the barrier is rough, as the potential's slope in the semiconductor's middle is followed in a straight line to the face", "the 4f electrons of Er are held in the core, as for a trivalent atom", "every interface is clean and at 0 K; the search lets the outer 3 to 4 Å of each crystal mix, which for a reactive metal can take up most or all of the contact, as that may be only 11 Å thick", "the search is short and can miss the lowest arrangement, and the barriers have no image lowering or band bending", "the k-mesh is shifted to leave out the zone's centre, so states at a band's very edge aren't sampled; a negative barrier means that the Fermi level lies in the band, and its size is rough", "VASP supplied the band edges' small steps from the k-mesh to the true extrema, and the spin–orbit shift", "the learned potential was given Y in place of Er", "in choosing the cells, any more or less O than a stoichiometric face has was priced at whichever end of the semiconductor's range of chemical potentials favours it least", "the search could add or remove outer atoms, so the element that meets the contact needn't be the one that usually ends this face"], "caution": "Some of these results are doubtful; see the notes after them.", "electron_barrier_eV": -0.49, "hole_barrier_eV": 2.99, "hse06_band_gap_eV": 2.5, "interface_energy_J_per_m2": -8.68, "interface_energy_with_no_reservoir_J_per_m2": -6.76, "values_are": "means over the cells", "cells_without_a_result": 0, "barrier_standard_error_eV": 0.27, "barrier_standard_error_is": "from the 0.27 eV by which such a contact's cells usually scatter", "chemical_potentials_against_the_elements_eV": {"Zn": -1.64, "O": -1.64, "Mg": -0.08, "Er": -0.08}, "cells": [{"contact_face": "(111)", "contact_strains_percent": [5.4, 5.4], "area_angstrom2": 27.3, "formula": "Er7Mg7O31Zn27", "electron_barrier_eV": -0.49, "hole_barrier_eV": 2.99, "interface_energy_J_per_m2": -8.68, "rough_electron_barrier_at_the_opposite_face_eV": null, "k_mesh": [6, 6, 1], "largest_force_eV_per_angstrom": 0.082, "relaxation_settled": true, "thickest_mixed_layer_angstrom": 7.8, "contact_atoms": 14, "contact_atoms_over_3.6_angstrom_from_the_semiconductors": 0, "structure_from_the_learned_potential": {"lattice_angstrom": [[4.858, 2.805, 0.0], [-4.858, 2.805, 0.0], [0.315, 0.882, 36.568]], "species": ["O", "O", "O", "O", "Mg", "Er", "O", "O", "O", "Mg", "Er", "Zn", "Zn", "Zn", "Zn", "O", "O", "O", "Zn", "Zn", "Zn", "Zn", "Zn", "O", "O", "O", "Zn", "Zn", "Zn", "O", "O", "O", "Zn", "Zn", "Zn", "O", "O", "O", "Zn", "Zn", "Zn", "O", "O", "O", "Zn", "Zn", "Zn", "O", "O", "O", "Zn", "Zn", "Zn", "O", "O", "O", "Zn", "Zn", "Mg", "Zn", "Er", "Mg", "O", "O", "Er", "O", "Mg", "Er", "Mg", "Er", "Mg", "Er"], "cartesian_positions_angstrom": [[-3.655, 3.222, -18.419], [1.282, 2.261, -15.991], [-1.765, 1.725, -15.989], [0.204, 5.074, -15.806], [1.558, 3.88, -14.713], [-0.045, 1.028, -13.811], [-2.979, 2.736, -13.557], [-0.049, 3.269, -13.582], [2.877, 2.737, -13.608], [-1.665, 3.841, -12.524], [1.54, 3.817, -11.736], [1.332, 1.042, -10.564], [4.053, 2.472, -10.389], [-0.889, 2.307, -10.388], [1.608, 0.942, -7.989], [-1.6, 2.807, -7.537], [-0.02, -0.025, -7.492], [1.62, 2.845, -7.529], [0.021, 3.749, -8.317], [-1.629, 0.936, -8.277], [-1.606, 2.803, -5.529], [-0.013, -0.008, -5.508], [1.619, 2.828, -5.53], [1.622, 0.944, -4.937], [-1.621, 0.943, -4.911], [0.0, 3.738, -4.907], [1.619, 0.935, -2.929], [-1.619, 0.935, -2.929], [0.0, 3.74, -2.929], [-1.619, 2.805, -2.296], [0.0, 0.0, -2.296], [1.619, 2.805, -2.296], [-1.619, 2.805, -0.316], [0.0, 0.0, -0.316], [1.619, 2.805, -0.316], [1.619, 0.935, 0.316], [-1.619, 0.935, 0.316], [0.0, 3.74, 0.316], [1.619, 0.935, 2.296], [-1.619, 0.935, 2.296], [0.0, 3.74, 2.296], [-1.619, 2.805, 2.929], [0.0, 0.0, 2.929], [1.619, 2.805, 2.929], [-1.62, 2.805, 4.898], [0.003, -0.007, 4.885], [1.61, 2.8, 4.895], [1.614, 0.93, 5.55], [-1.617, 0.926, 5.53], [-0.002, 3.744, 5.557], [3.257, 3.704, 7.477], [-3.255, 3.726, 7.507], [-0.005, 3.763, 7.519], [-1.612, 2.781, 8.101], [1.608, 2.795, 8.124], [-0.0, 0.012, 8.248], [-1.764, 2.618, 10.04], [1.726, 3.082, 10.061], [0.052, 0.061, 10.223], [-1.909, 4.399, 11.658], [-2.725, 1.57, 12.631], [0.541, 1.632, 13.164], [0.8, 3.342, 14.35], [-1.159, 1.174, 14.297], [-1.164, 4.465, 14.406], [-3.18, 3.353, 14.613], [-2.746, 1.612, 15.635], [0.491, 1.679, 16.253], [-1.369, 4.598, 17.611], [-3.066, 2.086, 18.988], [0.236, 2.009, 19.585], [-1.369, 4.803, 21.104]]}, "structure_relaxed_in_r2scan": {"lattice_angstrom": [[4.858, 2.805, 0.0], [-4.858, 2.805, 0.0], [0.271, 0.923, 36.483]], "species": ["O", "O", "O", "O", "Mg", "Er", "O", "O", "O", "Mg", "Er", "Zn", "Zn", "Zn", "Zn", "O", "O", "O", "Zn", "Zn", "Zn", "Zn", "Zn", "O", "O", "O", "Zn", "Zn", "Zn", "O", "O", "O", "Zn", "Zn", "Zn", "O", "O", "O", "Zn", "Zn", "Zn", "O", "O", "O", "Zn", "Zn", "Zn", "O", "O", "O", "Zn", "Zn", "Zn", "O", "O", "O", "Zn", "Zn", "Mg", "Zn", "Er", "Mg", "O", "O", "Er", "O", "Mg", "Er", "Mg", "Er", "Mg", "Er"], "cartesian_positions_angstrom": [[-3.668, 3.176, -18.428], [1.279, 2.247, -15.977], [-1.737, 1.771, -15.988], [0.22, 5.092, -15.804], [1.585, 3.922, -14.72], [-0.013, 1.075, -13.974], [-2.978, 2.803, -13.6], [-0.015, 3.285, -13.581], [2.94, 2.794, -13.654], [-1.658, 3.888, -12.547], [1.541, 3.834, -11.82], [1.347, 1.098, -10.629], [4.057, 2.498, -10.404], [-0.895, 2.329, -10.397], [1.575, 0.903, -8.05], [-1.628, 2.78, -7.535], [-0.039, -0.06, -7.486], [1.612, 2.803, -7.52], [0.01, 3.709, -8.261], [-1.644, 0.907, -8.274], [-1.615, 2.791, -5.545], [-0.019, -0.021, -5.516], [1.616, 2.809, -5.537], [1.616, 0.927, -4.921], [-1.628, 0.932, -4.9], [-0.006, 3.721, -4.898], [1.619, 0.935, -2.929], [-1.619, 0.935, -2.929], [0.0, 3.74, -2.929], [-1.619, 2.805, -2.296], [0.0, 0.0, -2.296], [1.619, 2.805, -2.296], [-1.619, 2.805, -0.316], [0.0, 0.0, -0.316], [1.619, 2.805, -0.316], [1.619, 0.935, 0.316], [-1.619, 0.935, 0.316], [0.0, 3.74, 0.316], [1.619, 0.935, 2.296], [-1.619, 0.935, 2.296], [0.0, 3.74, 2.296], [-1.619, 2.805, 2.929], [0.0, 0.0, 2.929], [1.619, 2.805, 2.929], [-1.618, 2.807, 4.906], [0.008, -0.003, 4.892], [1.612, 2.802, 4.906], [1.618, 0.931, 5.556], [-1.614, 0.928, 5.531], [-0.002, 3.747, 5.556], [3.268, 3.711, 7.487], [-3.239, 3.733, 7.528], [-0.003, 3.771, 7.528], [-1.602, 2.78, 8.123], [1.614, 2.808, 8.122], [0.01, 0.018, 8.251], [-1.798, 2.62, 10.07], [1.744, 3.11, 10.06], [0.071, 0.004, 10.232], [-1.96, 4.409, 11.659], [-2.699, 1.515, 12.677], [0.55, 1.586, 13.145], [0.783, 3.312, 14.295], [-1.145, 1.15, 14.303], [-1.146, 4.426, 14.372], [-3.174, 3.27, 14.56], [-2.736, 1.535, 15.613], [0.513, 1.618, 16.144], [-1.454, 4.733, 17.577], [-3.098, 2.156, 18.955], [0.19, 2.034, 19.457], [-1.391, 4.886, 21.022]]}}], "notes_on_the_results": {"why_null": "Values of rough_electron_barrier_at_the_opposite_face_eV that aren't known to be sound are left out.", "notes": ["in cell 1 one or more of the contact's atoms have at least four O neighbours, as in their oxide, which the mixed layer's thickness can miss; the barrier is that of this reacted interface", "in cell 1 the two interfaces together hold much more O than the semiconductor's formula gives, as the search could add and remove atoms; a real contact with less O to draw on could have another barrier", "in cell 1 none of the contact's atoms is clear of the semiconductor's, so the Fermi level is the reacted layer's, which needn't be a metal", "at electron barriers under 0.37 eV the Fermi level is inside r²SCAN's own conduction band, whose electrons may hold the barrier up", "in its cell the two crystals have mixed, so the interface isn't abrupt: the barrier there is that of the mixed layer found, and not of the contact's own crystal and face, and the interface energy includes the heat of that reaction, as far as this thin cell and short search let it go", "the search could add or remove atoms at the chemical potentials given, as if from a reservoir, and the interface energy includes what that gained; had the two crystals been their only source, with pure elements left over, the same cells would give −6.76 J/m², or less if those elements reacted in turn", "the bulk lattices, and any relaxation that isn't's, with its printed forces, are from older builds, which hold a lanthanide's 4f shell in the core by other PAW files: pslibrary's, with an added f projector"]}, "run_times": ["structure search with the learned potential PET-MAD, 2 runs (72 to 108 atoms): 345 to 438 s each on 16 vCPUs (AMD EPYC).", "r²SCAN relaxation in our DFT code (72 atoms): 95 s on 16 vCPUs (AMD EPYC).", "r²SCAN single point of a contact's cell in our DFT code (72 atoms): 58 s on 16 vCPUs (Intel Xeon).", "r²SCAN single point of the bulk semiconductor in our DFT code (4 atoms): 3 s on 16 vCPUs (AMD EPYC).", "r²SCAN single points of the bulk references in our DFT code, 6 runs (2 to 4 atoms): 3 to 9 s each on 8 vCPUs (AMD EPYC, Intel Xeon)."]}